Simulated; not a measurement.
{"fragment": "Ta(N(CH3)2)", "formula": "TaC2H6N", "face": "Al₃Ta(110)", "about": "Part of a network of reactions for the thermal atomic layer deposition of Al3Ta on itself. The slab was cut from the crystal at rev-vdW-DF2's lattice (a = 3.846, c = 8.550 Å), and is 8.1 Å thick, with its lowest 57% of atoms held and Al outermost. In rev-vdW-DF2 it had the lowest surface energy of 23 endings of 9 low-index faces that aren't polar, each in its smallest cell, at chemical potentials midway between those of the film's equilibria with its two neighbouring solids. In rev-vdW-DF2's tests of this slab with Cl, CO and an adatom, a finer k-mesh than the energies' moved an energy of adsorption by up to 0.01 eV (0.7%), a wider cell (where the site was the same) by 0.01 eV (0.6%), and more held layers by 0.04 eV (2.3%), where the percentages are of those energies' mean size.", "method": "Plane-wave PAW DFT. rev-vdW-DF2 made the structures and vibrations, from starts that learned potentials proposed, and r²SCAN+rVV10, optB88-vdW and RPBE are single points on those structures. optB88-vdW is close kin to rev-vdW-DF2, so their agreement shows little, and RPBE has no dispersion, so it binds large fragments too weakly. A star marks what is adsorbed. Each fragment is alone in its cell on a clean face, where a film that grows is crowded and rough. Energies are electronic, with no zero-point energy unless they say so. The slab is Al66Ta18, with its lowest 48 atoms held, in a cell of 1.40 nm² by 25 Å, with a dipole correction. Its k-mesh is 2×2 shifted for structures and 3×3 for energies, which are extrapolated from a Gaussian smearing of 0.2 eV. Each energy had a search for lower electronic states. rev-vdW-DF2's also tested for a magnet, and the other methods have spin only where it found one. Free molecules and solids were relaxed in rev-vdW-DF2 too, in cells and meshes of their own, and each method has one cutoff for them and the slab. Atoms count as bonded within 1.22 times the sum of their covalent radii plus 0.1 Å, and hollows of different stacking aren't told apart. Wavenumbers are with the slab held still, so by the reduced mass the stretch of a bond to one of its atoms is too low, by up to about half where that atom is much the lighter.", "search": "The learned potential PET-MAD relaxed 112 starts, which were made by docking it at random sites. It then tried 64 changes to the lowest. Another learned potential relaxed 144 more starts. DFT relaxed 5 of the proposed structures.", "known_errors": ["Against 9 binding energies of H, O and small molecules on Ru, Rh and Ir, derived from measurements, the mean absolute error was 0.33 eV (29% of the mean size) in rev-vdW-DF2, 0.49 (43%) in r²SCAN+rVV10, 0.33 (29%) in optB88-vdW and 0.29 (25%) in RPBE. In rev-vdW-DF2, all of them were too strong. RPBE's error is mostly that of NH₃ and two alkanes, which it binds too weakly or not at all. In rev-vdW-DF2, 7 differences between them of over 0.2 eV (0.61 on average) were 25% off, and 100% had the right sign. So rev-vdW-DF2 missed our pass mark (0.2 eV and 25%, with differences under 50% off and 85% right in sign). Trends between faces are barely tested. No measured case had a halogen, a precursor or a large ligand, or was on Mo or a compound.", "In all 26 whole reactions that were checked against tabulated enthalpies (of metal halides, carbonyls and RuO₄), all four methods put the way from the gaseous precursor to the film too far uphill, by a mean 1.6 to 1.9 eV a molecule (47% to 57% of the mean size). Their spread doesn't show this error, and how it's shared among the steps is unknown.", "A random 75 early fragments were searched again, about three times as hard and from another seed. In rev-vdW-DF2 that found a state over 0.1 eV lower (3% of a mean formation energy) in 6 of them, by at most 0.8 eV. The larger ones among them had had about 50 to 65 starts on PET-MAD, where later ones have 112."], "formation_energy_eV": {"reaction": "Ta(solid) + 2 CH4(g) + NH3(g) → Ta(N(CH3)2)* + 2.5 H2(g)", "rev-vdW-DF2": 2.46, "r²SCAN+rVV10": 2.65, "optB88-vdW": 2.32, "RPBE": 2.93, "range": "0.61 eV, 24% of their mean size (0.33 eV without RPBE)", "signs": "agree"}, "in_rev-vdW-DF2": {"bonded": "Ta to 5 Al", "bonds_to_the_slab_Å": {"Ta1–Al(s)": [2.68, 2.75, 2.75, 2.75, 2.75]}, "own_bonds_Å": {"Ta1–N6": 1.97, "C2–N6": 1.46, "N6–C7": 1.46}, "bader_charge_e": -0.55, "bader_charges_e": {"Ta1": -0.09, "C2": 0.34, "N6": -1.15, "C7": 0.34}, "work_function_eV": {"clean": 4.01, "with_it": 3.73}, "largest_move_of_a_slab_atom_Å": 0.29, "wavenumbers_cm-1": "30 51 62 89 103 115 143 212 241 284 311 537 934 1033 1058 1110 1127 1239 1384 1407 1418 1431 1435 1454 2878 2882 2924 2930 2998 2999", "poses_and_their_eV_above_it_on_the_structures_mesh": [["Ta to 5 Al", 0.0], ["Ta to 5 Al and 1 Ta", 0.07], ["Ta to 5 Al and 1 Ta; N to 1 Al", 0.09], ["Ta to 5 Al and 1 Ta; N to 1 Al", 0.14]], "structure_Å": "Ta1 0.00 0.00 1.34; C2 0.02 1.21 4.13; H3 0.02 2.10 3.49; H4 0.92 1.24 4.78; H5 -0.87 1.25 4.78; N6 0.01 0.00 3.32; C7 0.01 -1.22 4.13; H8 0.91 -1.26 4.77; H9 0.00 -2.11 3.49; H10 -0.88 -1.25 4.79; Al(s) 0.00 0.00 -1.34; Al(s) -1.34 -2.07 0.12; Al(s) 1.34 2.07 0.12; Al(s) 1.34 -2.07 0.13; Al(s) -1.34 2.07 0.13"}, "run_times": ["a search for a fragment's poses with the learned potential PET-MAD (94 atoms): 632 s on 16 vCPUs (AMD EPYC).", "relaxations with a learned potential, and not DFT (94 atoms): 24 s on one shared H100.", "rev-vdW-DF2 relaxation of a slab, 6 runs (84 to 94 atoms): 35 to 1,505 s each on 16 vCPUs (AMD EPYC, Intel Xeon).", "rev-vdW-DF2 single point on a slab, with a search for lower electronic states, 4 runs (84 to 94 atoms): 18 to 240 s each on 16 vCPUs (AMD EPYC).", "r²SCAN+rVV10 single point on a slab, with a search for lower electronic states, 2 runs (84 to 94 atoms): 126 s each on 16 vCPUs (AMD EPYC).", "optB88-vdW single point on a slab, with a search for lower electronic states, 2 runs (84 to 94 atoms): 29 to 42 s each on 16 vCPUs (AMD EPYC).", "RPBE single point on a slab, with a search for lower electronic states, 2 runs (84 to 94 atoms): 28 to 61 s each on 16 vCPUs (AMD EPYC).", "rev-vdW-DF2 force constants of an adsorbate by finite differences in the DFT code, 2 runs (94 atoms): 436 to 456 s each on 16 vCPUs (AMD EPYC)."]}